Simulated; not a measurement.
{"formula": "Sr3Ni2Cu2Sb4", "space_group": "P-3m1", "property": "optical response and colour of a metal", "method": {"name": "r²SCAN+rVV10", "program": "dft", "known_error": "In our tests on 21 metals, its reflectance near 633 nm missed the measured one by 4 percentage points in the median, but by 19 to 28 in copper, TiN and AuAl₂, and in an earlier test by 38 in VN."}, "notes": ["The spectrum is that of independent particles, without local fields or spin–orbit coupling. The free electrons' damping isn't calculated, but taken as 0.1 eV. The transitions between bands are smeared by 0.1 eV, and their lifetimes, which would smooth peaks and dips, are left out.", "A reflectance is a flat surface's at normal incidence, and the colour is that of its mirror reflection in daylight. They and ε are means over polarisations. The film is free-standing and has that mean ε, and the sunlight is AM1.5G. The sphere is far smaller than the wavelength, and a value for a range is a mean over photon energy. The dip is the lowest clear local minimum from 390 to 750 nm, and its place is only rough.", "The lowest plasmon is taken as the first energy at which ε₁ rises through zero with an ε₂ under 2, or under 5 if that zero is sharp. The strongest peak of energy loss can lie far higher. Over 8 eV ε₁ often grazes zero, so the plasmon can be many eV wide, and another zero could have counted. Its energy hasn't been tested against measurement."], "values": {"unscreened_plasma_energy_of_free_electrons_eV": 3.02, "least_unscreened_plasma_energy_over_polarisations_eV": 0.35, "polarisation_of_plasmon_and_onset": "across c", "lowest_plasmon_eV": 12.96, "interband_onset_eV": null, "reflectance_percent": {"450 nm": 41, "550 nm": 38, "633 nm": 31, "650 nm": 30}, "permittivity_at_633_nm": {"ε1": 8.1, "ε2": 7.3}, "dip_in_reflectance": {"wavelength_nm": 700, "reflectance_percent": 27}, "interband_ε2": {"0.5 eV": 17, "0.75 eV": 14, "1 eV": 9.2, "1.25 eV": 13, "1.5 eV": 11, "2 eV": 7.8, "3 eV": 9.9, "5 eV": 6.2}, "colour_CIELAB": {"L*": 67, "a*": -2, "b*": -4, "C*": 4}, "sunlight_absorbed_by_an_opaque_piece_percent": 59, "daylight_through_a_10_nm_film_percent": 39, "width_of_hyperbolic_range_eV": 0.44, "absorption_of_a_small_sphere_in_water_um2_per_um3": {"400 to 700 nm": 14, "700 to 1350 nm": 10}, "mean_interband_ε2_from_800_to_2500_nm": 12}, "structure": {"cell": {"a": 4.382, "c": 16.253}, "sites": [["Sr", "1a", 0, 0, 0], ["Sr", "2c", 0, 0, 0.2787], ["Ni", "2d", "1/3", "2/3", 0.4354], ["Cu", "2d", "1/3", "2/3", 0.8585], ["Sb", "2d", "1/3", "2/3", 0.1383], ["Sb", "2d", "1/3", "2/3", 0.587]], "relaxed_in": "r²SCAN+rVV10", "starting_structure": "a calculated one from the Alexandria database"}, "ground_state": {"method": "r²SCAN+rVV10", "program": "dft", "energy_above_hull_meV_per_atom": 86, "magnetic_order": "none"}, "notes_on_the_results": {"notes": ["The free electrons' plasma energy is 3.02 eV (3.7 across c and 0.3 along c). The plasmon is given for light polarised across c, where the crystal conducts best. That polarisation's ε₁ first rises through zero at 1.10 eV, but with an ε₂ of 9.0 that is too damped to count as a plasmon. The lowest zero that is sharp, or has little loss, is the plasmon at 12.96 eV.", "Up to 8 eV, the mean ε₂ of the transitions between bands has local peaks of 13 at 1.3 eV and 11 at 2.7 eV. For light polarised across c, the ε₂ of the transitions between bands is already over 1 at 0.3 eV, the lowest energy that is looked at, so no onset is given. A clear window, in which it stays under 1 just above the plasmon, is looked for only where the plasmon lies under 5 eV.", "At 633 nm, depending on the polarisation, it reflects 34% across c and 27% along c, a contrast of 7 points.", "Between 0.5 and 5 eV, a small sphere of it in water absorbs with its most prominent peak at 1.60 eV, where its cross-section for each volume is 15 μm² per μm³ and ε is 0.57 + 9.0i for the polarisation that absorbs most. By 5 eV that cross-section has risen further, to 72. The sphere's plasmon needs ε₁ near −3.5 and a small ε₂.", "From 0.3 eV, the lowest energy that is looked at, to 0.74 eV the crystal is hyperbolic: ε₁ is negative for one polarisation and positive for another, and in both larger in size than ε₂. The loss matters least at 0.32 eV, where ε is −108 + 65i across c and 19 + 6.3i along c. Its upper end is set by the negative ε₁, and just beyond it ε is −14 + 15i across c."]}, "run_times": {"this_property": ["r²SCAN+rVV10 single point with independent-particle optics (11 atoms, 300 k-points, 185 bands, k·p interpolation between the k-points): 73 s on 4 vCPUs (AMD EPYC)."]}}